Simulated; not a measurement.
{"formula": "Cs2Ni3InF12", "space_group": "R-3m", "property": "altermagnetism and spin splitting", "method": {"name": "r²SCAN+U (U = 2.4 eV on Ni)", "program": "dft", "known_error": "Its classing of a given order agreed with a second analysis for all 137 antiferromagnets in our tests, so it is as sure as the calculated order and structure."}, "notes": ["These values belong to the calculated collinear order, which may well not be the real one, and another order would have others.", "The remaining notes are on the crystal's structure and ground state.", "r²SCAN+U can choose the wrong magnetic order, or give one to a crystal that really has none."], "caution": "The crystal's structure or ground state is in some doubt; see the notes after the results.", "structure": {"cell": {"a": 7.237, "c": 18.59}, "sites": [["Cs", "6c", 0, 0, 0.3852], ["Ni", "9d", 0.5, 0, 0.5], ["In", "3a", 0, 0, 0], ["F", "18h", 0.1286, 0.8714, 0.1813], ["F", "18h", 0.1399, 0.8601, 0.94]], "relaxed_in": "r²SCAN+U (U = 2.4 eV on Ni)", "starting_structure": "a calculated one from the Alexandria database"}, "values": {"is_altermagnet": false, "largest_spin_moment_within_a_sphere_μB": 1.53}, "ground_state": {"method": "r²SCAN+U", "program": "dft", "energy_above_hull_meV_per_atom": 0, "magnetic_order": "antiferromagnetic", "kind_of_order_is_decided_in_this_method": false}, "notes_on_the_results": {"notes": ["In the calculated order, spins are parallel out to 6.27 Å, and opposed in all of the Ni–Ni pairs at 6.54 Å and in none at 7.24 Å. The real crystal's pattern can be another.", "It isn't an altermagnet, since a translation takes one spin's atoms to the other's, which makes the two spins' bands the same at every k-point. None of the orders that were searched is one.", "The remaining notes are on the crystal's structure and ground state.", "The magnetic order is undecided, since the lowest states are too close to rank with confidence.", "The crystal comes out as a metal with its U, which suits insulators: a U favours moments, and an order of charges or orbitals that would open a gap can be missed."]}}